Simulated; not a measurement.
{"material": "amorphous La₅₆Hf₃₈Ti₆ oxide", "family": "amorphous high-κ oxides", "design": {"base": "La", "second": "Ti", "second_percent": 6, "third": "Hf", "third_percent": 38, "fourth": null, "fourth_percent": 0, "nitrogen": 0}, "nominal_atomic_percent": {"Hf": 13.97, "La": 20.59, "O": 63.24, "Ti": 2.21}, "method": "One cell of this glass, which learned potentials quenched from the melt and DFT then relaxed. One cell's values scatter about the glass's. Springs kept the hot anions from pairing. So fast a quench leaves more disorder than a real glass has, and the composition may really crystallise or unmix. VASP then calculated the cells in r²SCAN+rVV10 at one k-point, without spin. A cell counts as relaxed if no force is over 0.15 eV/Å. A learned potential proposes how the ions follow a strain or a field, and directions in which it slides are pinned. That can leave one cell's modulus a fifth too high. The moduli are Voigt's averages, an upper bound. Neighbours are counted within 1.32 times the cation's usual distance to its three nearest anions, and their means are over the cations. The mean bond length averages each kind of bond's median. The formation energy is from the elements' crystals and molecules, whose runs had their own cutoff and k-meshes, with no correction. The electrons' responses are plain r²SCAN's. The spectrum is of independent electrons on a finer mesh, with the empty bands raised by HSE06's shift. Tauc's line is fitted where α is 30,000 to 200,000 per cm, and no gap is given where it ends well below the cells' lowest transitions. The index is at 633 nm, from ε∞ in a finite field, with that spectrum's dispersion.", "check_against_measurements": {"summary": "Against measurements on dense films and bulk glasses of oxides and oxynitrides, this method's mean error, and its root-mean-square error in a change, were: density 1% low and 5% (45 cases); Young's modulus 18% low and 21% (29 cases); index 1% high and 3% (34 cases); dielectric constant κ 3% low and 37% (76 cases); Tauc gap 13% low and 23% (31 cases, and 1 with no value). Over amorphous materials of all sorts, they were 1% high and 2% for 50 bond lengths, and 1% high and 13% for 53 coordination numbers. No formation energy or thermal conductivity was compared.", "properties": {"density": {"bar": "met", "least_change_taken_as_resolved": "12%"}, "Young's modulus": {"bar": "missed, with an error in a change of 21% (23% among films), against a bar of 11% and 64% for predicting no change", "least_change_taken_as_resolved": "26%"}, "refractive index": {"bar": "missed, with an error in a change of 4.1% among films, against a bar of 3.5% and 19% for predicting no change", "least_change_taken_as_resolved": "7%"}, "dielectric constant κ": {"bar": "missed, with an error in a change of 37% (45% among films), against a bar of 15% and 90% for predicting no change", "least_change_taken_as_resolved": "57%"}, "Tauc gap": {"bar": "missed, with an error in a change of 23%, against a bar of 9% and 39% for predicting no change", "least_change_taken_as_resolved": "26%"}, "mean bond length": {"bar": "missed, with an error in a change of 2.7% among films, against a bar of 2% and 22% for predicting no change", "least_change_taken_as_resolved": "4%"}, "mean coordination number": {"bar": "missed, with an error in a change of 13% (15% among films), against a bar of 10% and 69% for predicting no change", "least_change_taken_as_resolved": "17%"}}}, "known_limit": "In the comparison with measurements, five of nine films with much La or Zr had a calculated κ of 1.6 to 1.8 times the measured one, though two of LaLuO₃ had a third too little. So a rise in κ that comes from adding either may not be real.", "atoms_in_the_cell": {"Hf": 14, "La": 20, "O": 62, "Ti": 2}, "density_g_per_cm3": 7.154, "youngs_modulus_gpa": 94.383, "mean_coordination": 6.389, "mean_bond_length_angstrom": 2.305, "formation_energy_ev_per_atom": -3.722, "static_dielectric_constant": 21.156, "refractive_index": 2.066, "tauc_gap_ev": 5.027, "bulk_modulus_gpa": 86.525, "shear_modulus_gpa": 35.8, "electronic_dielectric_constant": 4.138, "hse06_gap_between_levels_at_gamma_ev": 4.675, "failures": [], "structure_from_the_learned_potential": {"cubic_cell_side_angstrom": 11.433, "positions_angstrom": {"Hf": [[8.738, 10.737, 1.395], [6.883, 1.546, 0.358], [6.228, 10.455, 6.604], [7.386, 8.45, 3.468], [0.752, 0.509, 2.138], [2.404, 9.214, 2.14], [0.724, 4.139, 11.334], [3.107, 8.343, 7.659], [7.087, 9.838, 9.502], [5.749, 8.026, 0.463], [0.384, 2.217, 5.008], [0.711, 7.254, 5.695], [9.447, 8.179, 10.502], [5.274, 10.809, 2.241]], "La": [[4.216, 7.731, 4.624], [10.431, 10.462, 4.797], [5.476, 2.295, 8.321], [6.896, 1.577, 4.576], [3.441, 10.714, 10.592], [6.635, 6.467, 7.396], [3.729, 2.421, 1.904], [9.674, 3.317, 2.281], [7.761, 4.88, 10.565], [11.322, 10.039, 8.169], [3.13, 0.025, 5.208], [3.821, 4.502, 5.913], [9.159, 4.471, 5.77], [8.799, 1.386, 7.834], [3.829, 5.28, 10.011], [1.789, 5.324, 3.01], [10.017, 6.828, 2.115], [6.367, 5.068, 2.853], [11.019, 5.769, 8.61], [1.737, 2.149, 8.213]], "O": [[1.667, 8.86, 0.273], [10.667, 1.098, 3.541], [10.145, 3.325, 10.952], [5.909, 5.638, 5.267], [3.821, 9.905, 3.556], [10.4, 2.536, 6.499], [5.235, 0.852, 6.166], [10.861, 8.789, 6.281], [11.362, 4.965, 1.556], [7.686, 11.022, 11.103], [2.622, 4.064, 0.539], [9.71, 6.247, 10.701], [3.546, 1.134, 9.217], [8.358, 5.114, 1.491], [2.825, 7.389, 2.727], [6.69, 0.04, 8.384], [3.998, 4.184, 3.419], [5.334, 9.364, 10.301], [7.987, 3.501, 3.889], [1.427, 7.164, 7.784], [2.015, 9.665, 8.948], [6.071, 3.097, 1.282], [7.163, 0.389, 2.364], [2.265, 8.689, 5.779], [2.519, 11.35, 1.352], [4.26, 9.308, 1.132], [5.929, 4.926, 9.007], [6.295, 9.309, 4.846], [11.26, 8.171, 9.583], [7.416, 2.754, 6.755], [8.951, 9.731, 3.22], [7.2, 2.404, 10.017], [3.358, 7.559, 9.684], [5.843, 7.388, 2.631], [8.102, 11.402, 5.955], [8.88, 1.508, 0.865], [1.295, 6.122, 10.709], [2.344, 5.998, 5.15], [11.105, 3.859, 4.119], [8.382, 6.809, 3.839], [0.903, 3.892, 9.349], [7.42, 7.921, 10.552], [0.177, 7.051, 3.741], [1.817, 1.683, 3.44], [9.135, 9.676, 9.129], [2.117, 2.687, 5.953], [8.688, 5.393, 8.059], [5.079, 0.567, 0.612], [6.878, 9.417, 1.662], [10.973, 5.764, 6.349], [5.486, 6.097, 0.168], [6.793, 8.859, 7.718], [3.582, 3.709, 8.137], [4.77, 0.923, 3.462], [9.559, 8.846, 0.869], [0.618, 2.085, 0.636], [4.312, 6.877, 7.064], [10.819, 0.928, 9.412], [0.869, 10.17, 3.141], [4.287, 9.872, 6.831], [0.692, 0.284, 6.11], [10.684, 11.311, 0.822]], "Ti": [[10.494, 1.507, 11.109], [1.598, 7.844, 10.22]]}}, "structure_relaxed_by_dft": {"cubic_cell_side_angstrom": 11.389, "positions_angstrom": {"Hf": [[8.738, 10.64, 1.374], [6.874, 1.492, 0.372], [6.214, 10.448, 6.555], [7.377, 8.379, 3.469], [0.737, 0.515, 2.155], [2.379, 9.172, 2.166], [0.683, 4.142, 11.281], [3.098, 8.325, 7.642], [7.08, 9.807, 9.436], [5.725, 7.988, 0.448], [0.348, 2.254, 4.995], [0.716, 7.274, 5.648], [9.401, 8.074, 10.39], [5.294, 10.709, 2.29]], "La": [[4.22, 7.699, 4.627], [10.326, 10.459, 4.8], [5.436, 2.277, 8.306], [6.848, 1.599, 4.556], [3.439, 10.657, 10.585], [6.583, 6.449, 7.419], [3.715, 2.355, 1.899], [9.639, 3.328, 2.253], [7.726, 4.839, 10.539], [11.278, 10.034, 8.151], [3.073, 11.38, 5.19], [3.801, 4.479, 5.917], [9.056, 4.575, 5.683], [8.778, 1.485, 7.797], [3.787, 5.253, 10.011], [1.813, 5.293, 2.985], [9.984, 6.852, 2.134], [6.303, 5.037, 2.812], [11.006, 5.725, 8.511], [1.716, 2.117, 8.177]], "O": [[1.639, 8.787, 0.31], [10.601, 1.129, 3.536], [10.059, 3.294, 10.943], [5.893, 5.654, 5.253], [3.788, 9.851, 3.556], [10.343, 2.632, 6.481], [5.171, 0.868, 6.165], [10.822, 8.794, 6.253], [11.315, 4.995, 1.54], [7.678, 10.958, 11.054], [2.583, 4.014, 0.54], [9.721, 6.151, 10.609], [3.524, 1.108, 9.208], [8.314, 5.154, 1.49], [2.859, 7.346, 2.719], [6.678, 0.054, 8.338], [3.992, 4.127, 3.426], [5.335, 9.343, 10.26], [7.936, 3.491, 3.84], [1.434, 7.14, 7.722], [2.009, 9.626, 8.934], [6.066, 3.054, 1.286], [7.17, 0.316, 2.384], [2.266, 8.705, 5.758], [2.492, 11.294, 1.359], [4.252, 9.253, 1.154], [5.893, 4.868, 8.996], [6.278, 9.411, 4.72], [11.227, 8.112, 9.518], [7.33, 2.788, 6.707], [8.995, 9.57, 3.159], [7.198, 2.365, 9.991], [3.37, 7.551, 9.678], [5.828, 7.359, 2.637], [8.101, 0.007, 5.912], [8.865, 1.46, 0.905], [1.312, 6.074, 10.635], [2.344, 5.991, 5.13], [11.068, 3.891, 4.07], [8.376, 6.75, 3.929], [0.832, 3.845, 9.295], [7.371, 7.826, 10.453], [0.227, 7.111, 3.683], [1.804, 1.698, 3.441], [9.109, 9.625, 9.074], [2.081, 2.705, 5.937], [8.645, 5.415, 7.989], [5.085, 0.514, 0.652], [6.914, 9.311, 1.622], [10.912, 5.792, 6.253], [5.442, 6.049, 0.209], [6.802, 8.839, 7.629], [3.54, 3.687, 8.129], [4.752, 0.882, 3.463], [9.563, 8.789, 0.771], [0.572, 2.099, 0.679], [4.267, 6.821, 7.073], [10.796, 0.923, 9.36], [0.873, 10.159, 3.194], [4.303, 9.802, 6.781], [0.626, 0.325, 6.14], [10.678, 11.241, 0.802]], "Ti": [[10.451, 1.478, 11.079], [1.589, 7.818, 10.188]]}}, "run_times": ["melt and quench on the learned potential PET-MAD-S 1.6 (with VASP's single points, to correct its pressure), 6 runs (98 to 103 atoms): 7,054 to 10,967 s each on 4 vCPUs (AMD EPYC).", "r²SCAN+rVV10 relaxation in VASP, 6 runs (98 to 103 atoms): 571 to 2,348 s each on 16 vCPUs (AMD EPYC, Intel Xeon).", "r²SCAN response to a field in VASP, 4 runs (98 atoms): 2,941 to 4,112 s each on 16 vCPUs (AMD EPYC).", "r²SCAN+rVV10 force constants in VASP, 4 runs (98 atoms): 935 to 2,304 s each on 16 vCPUs (AMD EPYC, Intel Xeon).", "r²SCAN+rVV10 elastic constants in VASP, 6 runs (98 to 103 atoms): 1,884 to 4,952 s each on 16 vCPUs (AMD EPYC, Intel Xeon).", "HSE06 levels in VASP, 4 runs (98 atoms): 337 to 644 s each on 16 vCPUs (AMD EPYC, Intel Xeon).", "r²SCAN optical spectrum in VASP, 4 runs (98 atoms): 1,237 to 1,329 s each on 16 vCPUs (AMD EPYC)."]}